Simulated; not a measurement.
{"reaction": "MoCl5(SH) → MoCl5 + SH", "what": "Loss of SH from pentachloro(sulfanyl)molybdenum as a radical, in the gas", "ligands": {"SH": "sulfanyl"}, "about": "Each species is calculated as one uncharged molecule in vacuum, in its lowest form found, whatever its form in a real solid, liquid or vapour. Molecules are chosen to fill series, and some have never been made.", "series": ["Loss of X from MoCl5X as a radical, in the gas"], "method": {"program": "The DFT code, in Gaussian basis sets, with all electrons and scalar relativity (X2C).", "structures": "Shapes, conformers and spins were searched with the learned potential OrbMol-v2. The lowest few of each spin were then relaxed in PBE0-D3(BJ), which also gave the harmonic vibrations. That used x2c-TZVPPall on C and H, and the energies' basis on other atoms.", "energies": "Single points on those structures, each with a search for lower electronic states, in x2c-TZVPPall (quadruple zeta from K on) with added diffuse functions, and with no counterpoise correction. Open shells are unrestricted, and so is a singlet where that lowers it. Each species has the spin that is lowest in ωB97M-V, which is the main method. ωB97M(2) is a double hybrid. Its second-order term can fail badly for a partly filled d shell, above all in the first row.", "CCSD(T)": "On restricted Hartree–Fock orbitals, in x2c-TZVPPall, plus MP2's change on going to x2c-QZVPPall with added diffuse functions. Hf to Hg instead have cc-pwCVTZ-PP and cc-pwCVQZ-PP, with core potentials. The valence is correlated, with any shells just under it, and the rest is frozen. It isn't extrapolated to a complete basis.", "thermal_terms": "An ideal gas at 1 bar, of rigid rotors with PBE0-D3(BJ)'s unscaled harmonic vibrations. The entropy of modes under about 100 cm⁻¹ is damped by Grimme's formula. Only one conformer counts, so entropies and free energies of floppy molecules are rough. All the methods share these terms, and the spin–orbit shift.", "charges_and_bond_orders": "Intrinsic charges and spin populations come from the DFT code's own form of intrinsic atomic orbitals, and bond orders are Wiberg–Mayer indices in similar orbitals.", "spin_orbit_coupling": "Its shift is that of self-consistent two-component PBE0, in a triple-zeta basis with spin–orbit core potentials on heavy atoms. A light degenerate radical has its first-order lowering instead, and a free F, Cl or Br atom has its hydride's shift plus that lowering (an atom's from the DFT code's built-in PBE atom)."}, "check_against_measurements": "This reaction counts as unchecked, as the check had too few cases like it. On 30 measured transition metals' bond enthalpies (nearly all to F, Cl or methyl, and none of them to Zr or Hf), ωB97M-V is off by a mean of 18 kJ/mol (4.8%), and passes the marks that were set beforehand.", "check_of_the_search": "Of 139 random reactions that were searched again, with 2.5 times the effort and other random starts, 0 of 263 species and 2 of 32 saddles came out over 4 kJ/mol lower. The largest fall in a barrier was 41 kJ/mol (13%). The reaction enthalpies moved by a mean of 0.1 kJ/mol (0.04%). That leaves out 1 whose repeat hadn't ended.", "doubts": ["Some of these results are doubtful; see the notes after them."], "products_less_reactants": {"enthalpy_at_298_K_kJ_per_mol": {"ωB97M-V": 46.6, "PBE0-D3(BJ)": 78.7, "r²SCAN-D4": 101.6, "ωB97M(2)": 91.5, "CCSD(T)": 79.0}, "agreement": "The 5 values agree on its sign. They span 55 kJ/mol, or 118% of ωB97M-V's.", "its_parts_kJ_per_mol": {"ωB97M-V electronic energy": 56.7, "spin–orbit shift": -3.8, "PBE0-D3(BJ) zero-point energy": -10.7, "heating to 298 K": 4.4}, "PBE0-D3(BJ)_entropy_at_298_K_J_per_mol_K": 154, "ωB97M-V_Gibbs_energy_at_1_bar_kJ_per_mol": {"298 K": 1, "500 K": -31, "700 K": -62}, "D3(BJ)_dispersion's_part_of_PBE0's_value_kJ_per_mol": 16.0}, "the_broken_bond_in_PBE0-D3(BJ)": {"ligand": "SH", "distances_Å": {"Mo–S": 2.35}, "bond_order": 1.14, "relaxed_force_constant_N_per_m": 188, "ligand's_intrinsic_charge_e": -0.02, "ligand's_Bader_charge_e": -0.15, "electronic_energy_to_part_the_unrelaxed_fragments_kJ_per_mol": 174, "their_relaxation_afterwards_kJ_per_mol": {"the rest": -84, "the ligand": 0}}, "ceilings_on_the_rate": {"method": "A rough ceiling, as no path was searched: the equilibrium constant, times the rate at which the two products would rejoin if every collision of hard spheres 5 Å across did so, and at most kT/h. A barrier to rejoining, a change of spin or the need to line up makes the real rate lower, perhaps by powers of ten. It's the forward rate alone, in the high-pressure limit, so a small molecule at a reactor's pressure can be far slower, and a surface far faster. The rates aren't checked against measurements, and an error of 10 kJ/mol changes one 8-fold at 300 °C. The methods share their entropies, whose error can be tenfold too, and isn't in the spread.", "200 °C": {"log10_of_the_rate_per_s": {"ωB97M-V": 12.8, "PBE0-D3(BJ)": 9.3, "r²SCAN-D4": 6.7, "ωB97M(2)": 7.8, "CCSD(T)": 9.2}, "spread_across_methods_in_powers_of_ten": 6.1, "in_ωB97M-V": {"set_by": "the products' parting", "ΔH_kJ_per_mol": 47, "log10_of_the_prefactor_of_exp(−ΔH/RT)_per_s": 18.0}}, "300 °C": {"log10_of_the_rate_per_s": {"ωB97M-V": 13.1, "PBE0-D3(BJ)": 10.7, "r²SCAN-D4": 8.7, "ωB97M(2)": 9.6, "CCSD(T)": 10.7}, "spread_across_methods_in_powers_of_ten": 4.4, "at the cap that kT/h sets": ["ωB97M-V"]}, "400 °C": {"log10_of_the_rate_per_s": {"ωB97M-V": 13.1, "PBE0-D3(BJ)": 11.8, "r²SCAN-D4": 10.0, "ωB97M(2)": 10.8, "CCSD(T)": 11.8}, "spread_across_methods_in_powers_of_ten": 3.1, "at the cap that kT/h sets": ["ωB97M-V"]}}, "species": [{"species": "MoCl5(SH)", "name": "pentachloro(sulfanyl)molybdenum", "formula": "HCl5MoS", "spin": "singlet", "starts_relaxed": {"by the learned potential": 24, "by DFT, until clearly higher": 5}, "in_PBE0-D3(BJ)": {"bonds_to_the_centre": [{"ligand": "Cl", "count": 4, "distances_Å": {"Mo–Cl": 2.28}, "bond_order": 0.91, "relaxed_force_constant_N_per_m": 188, "ligand's_intrinsic_charge_e": -0.23}, {"ligand": "Cl", "count": 1, "distances_Å": {"Mo–Cl": 2.303}, "bond_order": 0.85, "relaxed_force_constant_N_per_m": 179, "ligand's_intrinsic_charge_e": -0.26}, {"ligand": "SH", "count": 1, "distances_Å": {"Mo–S": 2.35}, "bond_order": 1.14, "relaxed_force_constant_N_per_m": 188, "ligand's_intrinsic_charge_e": -0.02}], "angles_degrees": {"Cl–Mo–Cl": [85, 86, 88, 96, 113, 159, 164], "Cl–Mo–S": [74, 85, 97, 162]}, "centre's_charge_e": {"intrinsic": 1.19, "Bader": 2.19}, "dipole_moment_D": 1.89, "highest_filled_level_eV": -8.39, "orbital_gap_eV": 2.99, "zero_point_energy_kJ_per_mol": 44.6, "entropy_at_298_K_J_per_mol_K": 442, "strongest_harmonic_infrared_bands_[cm⁻¹,km/mol]": [[158, 16], [392, 381], [401, 85], [427, 24], [778, 8]], "atoms_Å": "Mo 0.000 0.000 0.000; Cl -1.079 0.610 -1.914; Cl 1.502 -1.401 -1.010; Cl 1.418 1.744 -0.498; Cl -1.878 0.659 1.097; Cl 1.027 0.028 2.036; S -0.919 -2.155 0.173; H -2.074 -1.912 0.824"}}, {"species": "MoCl5", "name": "molybdenum pentachloride", "formula": "Cl5Mo", "spin": "doublet", "⟨S²⟩_in_ωB97M-V": 0.757, "starts_relaxed": {"by the learned potential": 16, "by DFT, until clearly higher": 6}, "in_PBE0-D3(BJ)": {"bonds_to_the_centre": [{"ligand": "Cl", "count": 2, "distances_Å": {"Mo–Cl": 2.229}, "bond_order": 1.02, "relaxed_force_constant_N_per_m": 234, "ligand's_intrinsic_charge_e": -0.21}, {"ligand": "Cl", "count": 2, "distances_Å": {"Mo–Cl": 2.291}, "bond_order": 0.89, "relaxed_force_constant_N_per_m": 210, "ligand's_intrinsic_charge_e": -0.31}, {"ligand": "Cl", "count": 1, "distances_Å": {"Mo–Cl": 2.205}, "bond_order": 1.07, "relaxed_force_constant_N_per_m": 226, "ligand's_intrinsic_charge_e": -0.17}], "angles_degrees": {"Cl–Mo–Cl": [89, 93, 119, 121, 174]}, "centre's_charge_e": {"intrinsic": 1.2, "Bader": 2.09}, "centre's_intrinsic_spin_population": 0.89, "dipole_moment_D": 0.82, "highest_filled_level_eV": -7.73, "orbital_gap_eV": 2.44, "zero_point_energy_kJ_per_mol": 17.7, "entropy_at_298_K_J_per_mol_K": 401, "strongest_harmonic_infrared_bands_[cm⁻¹,km/mol]": [[151, 13], [180, 4], [396, 198], [429, 148], [452, 115]], "atoms_Å": "Mo 0.000 0.000 0.000; Cl -1.721 0.029 -1.417; Cl -1.262 -1.284 1.418; Cl 0.102 1.559 1.590; Cl 1.571 -1.539 -0.168; Cl 1.106 1.438 -1.401"}}, {"species": "SH", "name": "sulfanyl radical", "formula": "HS", "smiles": "[SH]", "spin": "doublet", "⟨S²⟩_in_ωB97M-V": 0.753}], "notes_on_the_results": {"doubts": ["ωB97M-V's reaction energy is 32 kJ/mol below CCSD(T)'s 89 (both electronic), so the main value is unsure."]}, "run_times": ["search over shapes, conformers and spins, with the learned potential OrbMol-v2, 3 runs (2 to 8 atoms): 11 to 35 s each on 4 vCPUs (AMD EPYC).", "PBE0-D3(BJ) relaxations and vibrations, in the DFT code (8 atoms): 708 s on 8 vCPUs (AMD EPYC).", "single points in four functionals, with PBE0's charges and bond orders, in the DFT code (8 atoms): 155 s on 8 vCPUs (AMD EPYC).", "PBE0-D3(BJ) relaxations and vibrations, in the DFT code, 2 runs (2 to 6 atoms): 5 to 1,957 s each on 4 vCPUs (AMD EPYC).", "single points in four functionals, with PBE0's charges and bond orders, in the DFT code, 2 runs (2 to 6 atoms): 8 to 144 s each on 4 vCPUs (AMD EPYC).", "PBE0 single points without and with spin–orbit coupling, in the DFT code, 3 runs (2 to 8 atoms): 4 to 94 s each on 4 vCPUs (AMD EPYC).", "CCSD(T) in a triple-zeta basis, and MP2 in a quadruple-zeta one, in the DFT code, 2 runs (6 to 8 atoms): 157 to 484 s each on 16 vCPUs (AMD EPYC).", "CCSD(T) in a triple-zeta basis, and MP2 in a quadruple-zeta one, in the DFT code (2 atoms): 4 s on 4 vCPUs (AMD EPYC).", "PBE0-D3(BJ) single points of the two unrelaxed fragments, in the DFT code (6 atoms): 17 s on 4 vCPUs (AMD EPYC)."]}